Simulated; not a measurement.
{"formula": "Co2Pt2O7", "space_group": "Fd-3m", "property": "electric field gradients and quadrupole couplings", "method": {"name": "r²SCAN+U (U = 2.3 eV on Co)", "program": "dft", "known_error": "In our tests on 74 crystals, none a known magnet or with a U, 83 quadrupole couplings lay typically 10% from the measured ones, but small ones can be far off, and in four salts with nearly degenerate d orbitals Fe's Mössbauer splittings were mostly 1.6 to 3 times too large."}, "notes": ["The gradients are for atoms at rest. Vzz is the tensor's principal value of largest size. A coupling is the size of eQVzz/h, for the isotope's tabulated quadrupole moment Q (Stone, IAEA, INDC(NDS)-0833, 2021). A site's number counts its element's sites in the structure's order.", "Spin–orbit coupling is left out, which can move the gradients at and beside Pt. In our tests it moved some heavy elements' by next to nothing, and Bi's in Bi₂Se₃ by over half.", "The gradients are those of the magnetic state, whose order, uneven filling of the orbitals or slight distortion can give a site a gradient or an asymmetry that the structure's symmetry forbids. Where it makes a site's atoms differ, the largest is given. An NQR line leaves out the hyperfine field of that order, which would split it.", "The remaining notes are on the crystal's structure and ground state.", "r²SCAN+U can choose the wrong magnetic order, or give one to a crystal that really has none."], "caution": "Some of these results are doubtful; see the notes after them.", "values": {"sites": {"Co": {"Vzz_1e21_V_per_m2": -3.27, "asymmetry": 0.0, "Vzz_axis": "along ⟨111⟩ (towards a neighbouring O)", "isotope": "59Co", "quadrupole_coupling_size_MHz": 33.3, "highest_NQR_line_MHz": 7.13}, "Pt": {"Vzz_1e21_V_per_m2": null}, "O1": {"Vzz_1e21_V_per_m2": 0.0}, "O2": {"Vzz_1e21_V_per_m2": -8.64, "asymmetry": 0.89, "isotope": "17O", "quadrupole_coupling_size_MHz": 5.35, "highest_NQR_line_MHz": 1.44}}}, "structure": {"origin_choice": 2, "cell": {"a": 9.71}, "sites": [["Co", "16c", 0, 0, 0], ["Pt", "16d", 0.5, 0.5, 0.5], ["O", "8a", 0.125, 0.125, 0.125], ["O", "48f", 0.4022, 0.125, 0.125]], "relaxed_in": "r²SCAN+U (U = 2.3 eV on Co)", "starting_structure": "a calculated one from the Alexandria database"}, "ground_state": {"method": "r²SCAN+U", "program": "dft", "energy_above_hull_meV_per_atom": 97, "magnetic_order": "ferromagnetic"}, "notes_on_the_results": {"notes": ["In 10²¹ V/m², Vzz comes out as +3.14 (asymmetry 0.00) at Pt. That isn't given as a value, since it's what is left of large parts that cancel, on which our codes have disagreed.", "Among the atoms of Co, Vzz lies along 4 different directions.", "By Löwdin's projections, Co's d orbitals hold 7.15 electrons, and dxy + dx²−y² − (dxz + dyz)/2 − dz² is −0.03, with z along the axis of Vzz. These counts move charge from anions to cations, so they compare only between sites with like neighbours, and to about 0.03 electron. A positive imbalance makes Vzz more positive, but uneven p orbitals, which aren't counted, often outweigh it.", "At O2, a coarser mesh of k-points may change the gradient by up to a quarter, or by 0.04 × 10²¹ V/m² where it is small.", "Where the asymmetry is near 1, Vzz's sign and axis say little.", "The remaining notes are on the crystal's structure and ground state.", "The Co ions lie on a symmetry axis and, by a rough count from the net moment, may have their d level partly filled, and no run started from a Jahn–Teller distortion that alternates from ion to ion. So r²SCAN+U could have missed a gap that needs such a distortion, or an order of the orbitals or charges.", "The electrons with a U may settle in several states, and this is the lowest that a search found in this cell.", "The crystal comes out as a metal with its U, which suits insulators: a U favours moments, and an order of charges or orbitals that would open a gap can be missed."]}, "run_times": {"this_property": ["r²SCAN+U single point with electric field gradients, 2 runs (22 atoms, spin-polarised): 22 s (7×7×7 k-mesh) and 39 s (1,024 k-points) on 16 vCPUs (AMD EPYC).", "r²SCAN+U single point (22 atoms, 8×8×8 k-mesh, spin-polarised): 37 s on 16 vCPUs (AMD EPYC).", "Together these used 26 vCPU-minutes."]}}